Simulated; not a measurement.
{"formula": "Pd3BiP", "space_group": "Imma", "property": "Bader charges", "method": {"name": "r²SCAN, with Bader's analysis of the density", "program": "our DFT code", "known_error": "In our tests on over 100 crystals, our DFT code's and VASP's mean charges of an element differed by 0.01 e in the median, and by about 0.3 e at most, in perchlorates, where our DFT code's match a calculation with all the electrons."}, "notes": ["A Bader charge is not an oxidation state: in a salt it's usually smaller, and in an alloy it also counts how the atoms share the space.", "Our own script averages the atoms' charges, and gives any maximum of the density on a bond between two like atoms of a non-metal or metalloid to those atoms.", "Electrons between the atoms, as in an electride, count as an atom's unless the density has a maximum there.", "The values leave out spin–orbit coupling."], "structure": {"cell": {"a": 5.96, "b": 9.44, "c": 6.633}, "sites": [["Pd", "4e", 0, 0.25, 0.0249], ["Pd", "8g", 0.25, 0.5739, 0.25], ["Bi", "4e", 0, 0.25, 0.4655], ["P", "4a", 0, 0, 0]], "relaxed_in": "r²SCAN", "starting_structure": "a calculated one from the Alexandria database"}, "values": {"mean_charges_e": {"Pd": -0.17, "Bi": 0.61, "P": -0.09}, "mean_basin_volumes_Å3": {"Pd": 18.2, "Bi": 24.4, "P": 14.4}}, "ground_state": {"method": "r²SCAN", "program": "our DFT code", "energy_above_hull_meV_per_atom": 87, "magnetic_order": "none"}, "run_times": {"this_property": ["Our DFT code, r²SCAN single point with Bader charges (10 atoms, 576 k-points): 57 s on 4 vCPUs (Intel Xeon)."]}}